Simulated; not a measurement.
{"formula": "C14H8S4", "space_group": "Cc", "property": "effective masses", "method": {"name": "r²SCAN+rVV10 without spin–orbit coupling or phonons, as the bare bands' conductivity masses, averaged over each edge's carriers at 300 K", "program": "The DFT code and BoltzTraP2 26.3.1"}, "notes": ["A carrier's mass is the harmonic mean over directions.", "The distance to the next band is the least at one k-point, among the states within 0.1 eV of the edge.", "Values are capped at 50 mₑ. A heavier mass is only rough, and the interpolation's noise can make it far too light.", "Coordinates of k are in the reciprocal axes of the conventional cell.", "The remaining notes are on the crystal's structure and ground state.", "In a crystal of molecules, the gap in r²SCAN+rVV10 was typically 35 to 45% narrower than by G₀W₀ in our tests."], "structure": {"cell": {"a": 15.15, "b": 11.358, "c": 7.718, "beta": 112.62}, "sites": [["C", "4a", 0, 0.0125, 0], ["C", "4a", 0.0096, 0.4248, 0.5341], ["C", "4a", 0.0263, 0.3132, 0.6181], ["C", "4a", 0.0313, 0.2395, 0.1539], ["C", "4a", 0.0898, 0.0647, 0.0547], ["C", "4a", 0.1054, 0.1774, 0.1313], ["C", "4a", 0.1823, 0.3693, 0.5737], ["C", "4a", 0.268, 0.366, 0.5576], ["C", "4a", 0.3487, 0.0802, 0.0201], ["C", "4a", 0.3652, 0.1909, 0.1037], ["C", "4a", 0.4209, 0.0215, 0.9859], ["C", "4a", 0.426, 0.4264, 0.5245], ["C", "4a", 0.4418, 0.3126, 0.6009], ["C", "4a", 0.4542, 0.2443, 0.1547], ["H", "4a", 0.0437, 0.3271, 0.2142], ["H", "4a", 0.1473, 0.0155, 0.038], ["H", "4a", 0.1753, 0.2181, 0.1755], ["H", "4a", 0.2792, 0.0387, 0.9793], ["H", "4a", 0.3087, 0.2376, 0.1283], ["H", "4a", 0.408, 0.0642, 0.4193], ["H", "4a", 0.4673, 0.33, 0.2214], ["H", "4a", 0.4881, 0.4247, 0.9405], ["S", "4a", 0.1063, 0.4917, 0.5025], ["S", "4a", 0.1414, 0.2557, 0.6781], ["S", "4a", 0.3116, 0.4847, 0.4681], ["S", "4a", 0.3447, 0.2441, 0.6284]], "relaxed_in": "r²SCAN+rVV10", "starting_structure": "a measured one from the Crystallography Open Database"}, "values": {"electron_mass_mₑ": 5.0, "electron_masses_by_direction_mₑ": {"along b": 2.0, "along a": 12, "normal to the ab plane": "over 50"}, "electron_density_of_states_mass_mₑ": 10, "effective_density_of_conduction_states_at_300_K_per_cm3": 8.1e+20, "conduction_bottom_at": "near k = (0.2, 0.54, 0.25)", "distance_to_the_next_conduction_band_eV": 0.0, "hole_mass_mₑ": 10, "hole_masses_by_direction_mₑ": {"at 11° from [10−1]": 4.4, "at 27° from [101]": 24, "along b": 46}, "hole_density_of_states_mass_mₑ": 11, "effective_density_of_valence_states_at_300_K_per_cm3": 9.3e+20, "valence_top_at": "near k = (0, 0.59, 0)", "distance_to_the_next_valence_band_eV": 0.0}, "ground_state": {"method": "r²SCAN+rVV10", "program": "dft", "energy_above_hull_meV_per_atom": 199, "magnetic_order": "none"}, "notes_on_the_results": {"notes": ["Electrons, whose edge lies at a point near k = (0.2, 0.54, 0.25): 2.00 mₑ along b, 12.3 along a and 54 normal to the ab plane, with a harmonic mean of 5.01. Their density-of-states mass, with all bands and valleys, is 10.1 mₑ. At the edge's own wavevector, the next band lies 0.11 eV higher. Among the states within 0.1 eV of the edge, that vertical distance falls to zero.", "The remaining notes are on the crystal's structure and ground state.", "Its volume ends 6% smaller than in the measured structure from which it began. The calculation leaves out thermal and zero-point expansion."], "on_the_method": {"known_error": "We have no test on crystals of molecules or on bands as narrow as its electrons' and holes', whose masses depend strongly on the functional, and whose real carriers often hop as small polarons."}}, "run_times": {"this_property": ["r²SCAN+rVV10 single point with band energies, 6 runs (52 atoms, 18 k-points): from 7 s (bands at 2 k-points) to 2.3 min (bands at 229 k-points) on 16 vCPUs, summing to 6.2 min.", "BoltzTraP2, band interpolation and Boltzmann transport (52 atoms, 6 bands, 479 irreducible k-points): 3 s on 4 vCPUs (Intel Xeon).", "Together these used 99 vCPU-minutes."]}}